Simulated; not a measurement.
{"film": "amorphous In–Ga–Zn oxide (In:Ga:Zn = 4:1:1)", "defect": "one added H", "method": "Plane-wave PAW DFT in VASP 6.6.1, with the potentials In_d, Ga_d_GW, Zn, O and H, at 450 eV, in a periodic amorphous cell of about 72 metal atoms, made self-consistent at the one k-point (¼, ¼, ¼). Each run begins with a rough one in PBEsol, which in a charged cell gives a BRMIX warning, as it starts from neutral atoms. Every run is a single point at a structure that r²SCAN relaxed in our DFT code, in a cell that a learned potential had quenched. A defect's structure is a minimum from a search about one site. It needn't be the lowest there, nor its charge the stable one. The cell has one defect for about 100 O, and a uniform background cancels any charge. Its O are matched to the perfect film's by the least movement, which also names any vacant site, and a distance from the defect is from the nearest of that site and its H. r²SCAN and LAK are meta-GGAs, and HSE06 is a screened hybrid. A shift is a core electron's binding energy, as XPS sees it, less its element's mean in the perfect cell. An initial-state shift has no hole, and is that of the depth of r²SCAN's 1s level, for the metals too. A shift with the hole comes from the cost in total energy of taking an electron from one atom's O 1s, In 3d, Ga 2p or Zn 2p shell and out of the cell, while the valence electrons relax, without spin, and the atoms and the other core electrons are held. That cost less the 1s level's depth is set against its mean over eight O, or two atoms of that metal, drawn at random from the perfect cell, and the difference is added to the initial-state shift. A defect's cell is aligned with the perfect one on the levels of the half of the atoms that lie furthest from the defect. The atoms described are any hydroxyl's O, the nearest metal to any H on metal and, where electrons are trapped, the nearby metal or pair of metals whose spheres gain most s electrons in r²SCAN. Beside an H, those must also match the metals that hold the electrons in our DFT code. If that leaves no O or no metal, the most changed one is added, which is that within 4 Å whose 1s level the defect moves most, up or down. In, Ga and Zn count as bonded to O within 2.65, 2.35 and 2.5 Å, and to H within 2.45, 2.2 and 2.25, and H to O within 1.3.", "film's_making": "The film is modelled by 7 cubic, periodic and stoichiometric cells of 174 atoms, with no surface and no hydrogen of their own. A learned potential cooled each from a melt, at 10 K/ps from 1,900 to 700 K, at no pressure. 1 more of this film's cells was dropped for beginning to crystallise. r²SCAN relaxed the cells to zero pressure, though a cube keeps a shear stress of about 1 GPa, and aged them: it put a vacancy (neutral, and +2) or a proton at each O, or a hydride beside each metal atom, relaxed, undid that and relaxed again, and kept any form that was over 0.04 eV lower with no O–O or metal–metal bond. A wider search can still find lower ones. A sputtered or ALD film isn't made so, and its structure may differ.", "known_errors": "An initial-state shift can have the wrong sign beside a defect: in our first 450 or so defects, r²SCAN's hole added 0.4 to 1.0 eV at a hydroxyl, and took 0.3 to 1.0 eV from a metal with trapped electrons, 0.2 ± 0.1 from a hydride's metal and 0.1 ± 0.2 from an O beside a vacancy. Beside a charged defect that was alone, with no free carriers, the shifts would be roughly 0.2 eV higher for each positive charge and lower for each negative one, which can be 100% of them, and that isn't added. The few drawn atoms leave the zero of the shifts with a hole unsure by about 0.04 eV, or 8% of a shift of 0.5 eV. In five defects' cells, a cutoff of 600 eV or four k-points moved r²SCAN's shifts by at most 0.01 eV, or 2% of their mean size. Between gases, such shifts were within about 5% of those of PySCF with all electrons, though each metal had only two or three gases. No larger cell was tried, and no second code has repeated a film.", "lab_check": "Against hydroxyls' measured O 1s shifts in eight crystalline hydroxides and oxyhydroxides, r²SCAN's were 14% (0.16 eV) off on average, mostly too small, which passes our bar of 25%. LAK's and HSE06's were 12% off. In amorphous InGaZnO₄, ZnGa₂O₄ and ZnAl₂O₄, seven separations of O 1s from a metal's line, less the same in that metal's own oxide, were 92% (0.23 eV) off in r²SCAN, which misses that bar, though the sources themselves scatter by 0.1 to 0.3 eV. The shifts of metal–metal bonds in GaSe and InSe had the right sign and were 33% too small, but are too few for a test. No shift at a vacancy or a hydride was checked.", "series": "XPS shifts: added H atoms in amorphous In–Ga–Zn oxide (In:Ga:Zn = 4:1:1)", "cell": {"name": "cell 7, site 164", "atoms_with_no_defect": "In48 Ga12 Zn12 O102", "side_Å": 13.24, "film's_density_g/cm³": 6.37}, "charge": "−1", "hydrogen_is": "H on metal", "atoms_within_4_Å_of_the_defect_or_described_below,_by_their_numbers_in_this_cell,_xyz_in_Å": "H 174: 0.00 0.00 0.00; Zn 60: -1.65 -0.34 -0.15; In 2: 0.72 0.67 1.50; O 160: -1.93 1.17 -1.32; Ga 58: 0.09 -2.28 -1.59; O 119: 0.56 -1.47 2.33; O 107: 0.34 2.68 0.81; O 164: -1.56 -2.23 -0.78; O 97: 0.34 -0.81 -2.70; O 78: 1.56 -2.33 -0.51; O 128: -2.60 -1.06 1.43; O 96: 2.80 1.07 1.08; In 34: -0.87 3.08 -0.82; O 108: -1.55 1.22 2.69; In 8: -0.78 0.87 -3.24; O 131: 0.10 2.60 -2.64; In 12: 3.27 -1.18 -1.37; In 36: 2.21 -2.69 1.49; O 72: 1.02 1.08 3.50; O 156: 3.27 0.87 -2.05", "about_this_form": ["This form came from a search for H on metal, which usually isn't the lowest at this charge: in r²SCAN a hydroxyl beside a metal–metal bond is often lower."], "atoms": [{"line": "O 1s of atom 107", "is": "the most changed O within 4 Å", "neighbours_(and_how_many_O_each_metal_has)": "In at 2.04 Å (4 O), In at 2.07 Å (5 O), In at 2.15 Å (5 O)", "from_the_defect_Å": 2.82, "in_the_perfect_film": "In at 2.00 Å (4 O), In at 2.06 Å (5 O), In at 2.15 Å (6 O)", "moved_from_there_Å": 0.34, "initial-state_shift_in_r²SCAN_eV": -0.14, "of_which_the_change_from_the_perfect_film_eV": 0.3, "shift_with_the_hole_eV": {"r²SCAN": -0.1, "LAK": -0.09, "HSE06": -0.09}}, {"line": "Zn 2p of atom 60", "is": "the nearest metal to an H on metal", "neighbours": "O at 1.93, 1.98, 2.00 and 2.40 Å; H at 1.69 Å; nearest metal Ga at 2.92 Å", "from_the_defect_Å": 1.69, "in_the_perfect_film": "O at 1.85, 1.97, 1.98 and 2.03 Å; nearest metal Ga at 3.07 Å", "moved_from_there_Å": 0.26, "initial-state_shift_in_r²SCAN_eV": 0.69, "of_which_the_change_from_the_perfect_film_eV": 0.49, "shift_with_the_hole_eV": {"r²SCAN": 0.35, "LAK": 0.34, "HSE06": 0.35}}], "other_atoms_within_4_Å": {"columns": "the atom (and its neighbours), its distance from the defect in Å, its initial-state shift in r²SCAN, and the change in that from the perfect film, in eV", "rows": ["In 2 (5 O and 1 H, was 6 O) 1.80 0.06 0.24", "O 160 (In2GaZn, was In2Zn) 2.61 -0.01 0.16", "Ga 58 (4 O) 2.78 -0.35 0.00", "O 119 (In3Zn, was In3) 2.82 -0.61 -0.11", "O 164 (In2GaZn) 2.83 0.30 -0.02", "O 97 (In2Ga) 2.84 -0.20 -0.09", "O 78 (In2Ga) 2.85 -0.34 -0.02", "O 128 (In2GaZn) 3.15 0.44 0.01", "O 96 (In3) 3.18 -0.27 -0.01", "In 34 (5 O) 3.30 -0.28 0.15", "O 108 (In4) 3.34 0.24 -0.07", "In 8 (5 O, was 4 O) 3.45 -0.23 -0.31", "O 131 (In3) 3.71 -0.37 -0.09", "In 12 (5 O) 3.74 -0.03 0.02", "In 36 (6 O) 3.79 -0.05 0.00", "O 72 (In4) 3.80 -0.19 0.19", "O 156 (In3) 3.95 -0.05 0.03"]}, "initial-state_shifts_in_r²SCAN_of_the_cell's_102_O": {"mean_change_from_the_perfect_film_of_the_12_within_4_Å_eV": 0.02, "greatest_eV": {"here": 1.01, "at_the_same_sites_in_the_perfect_film": 0.93}, "number_over_+0.8_eV": {"here": 1, "at_the_same_sites_in_the_perfect_film": 1}}, "rough_addition_to_the_shifts_beside_the_defect_if_it_were_alone,_with_no_background_or_free_carriers,_as_a_point_charge_in_the_film's_calculated_static_permittivity_eV": -0.18, "mean_seconds_for_one_hole_on_16_vCPUs,_with_the_last_two_starting_from_r²SCAN's_orbitals": {"the start in PBEsol": 238, "r²SCAN": 394, "LAK": 513, "HSE06": 2649}, "run_times": ["r²SCAN ground state, with core levels and field gradients, in VASP, 2 runs (174 to 175 atoms): 529 to 730 s each on 16 vCPUs (Intel Xeon).", "single points with a core hole in r²SCAN, then LAK, then HSE06, in VASP, 2 runs (175 atoms): 3,594 to 3,998 s each on 16 vCPUs (AMD EPYC, Intel Xeon).", "LAK ground state, with core levels and field gradients, in VASP (175 atoms): 908 s on 16 vCPUs (Intel Xeon).", "HSE06 ground state, with core levels and field gradients, in VASP (175 atoms): 3,621 s on 16 vCPUs (Intel Xeon)."]}